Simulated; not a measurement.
{"formula": "CaH4As2O8", "space_group": "P-1", "property": "elastic stiffness", "method": {"name": "r²SCAN, from the stresses under strains of about 1% with the atoms relaxed, at 0 K", "program": "dft", "known_error": "In our tests of r²SCAN on semiconductors and insulators without moments, the bulk modulus was typically 6% from the measured one (167 crystals), and the shear modulus 4%, mostly too high (57)."}, "notes": ["The constants are the independent ones, in Voigt's notation, with x along a and y in the plane of a and b.", "The first three moduli are a polycrystal's, as Hill's means of Reuss's and Voigt's bounds, and they give the sound speeds and the Debye temperature. The hydrostatic bulk modulus is a single crystal's, in the limit of zero pressure. The minimum conductivity is Cahill's estimate of what vibrations alone would carry in the same solid fully disordered, at high temperature, and isn't the crystal's.", "An elastically stable crystal can still have unstable vibrations.", "The remaining notes are on the crystal's structure and ground state.", "The gap in r²SCAN is typically 20 to 30% too narrow, by our tests."], "structure": {"cell": {"a": 5.724, "b": 7.681, "c": 8.545, "alpha": 110.28, "beta": 109.77, "gamma": 92.68}, "sites": [["Ca", "2i", 0.1866, 0.8116, 0.4163], ["H", "1a", 0, 0, 0], ["H", "1h", 0.5, 0.5, 0.5], ["H", "2i", 0.1401, 0.6056, 0.7614], ["H", "2i", 0.2243, 0.4841, 0.0085], ["H", "2i", 0.4227, 0.1766, 0.0691], ["As", "2i", 0.1704, 0.2326, 0.3135], ["As", "2i", 0.4851, 0.239, 0.8427], ["O", "2i", 0.0251, 0.0924, 0.3759], ["O", "2i", 0.0327, 0.4331, 0.3284], ["O", "2i", 0.1607, 0.1361, 0.1012], ["O", "2i", 0.2201, 0.3248, 0.8131], ["O", "2i", 0.2616, 0.5987, 0.1206], ["O", "2i", 0.4237, 0.7908, 0.9539], ["O", "2i", 0.4714, 0.3325, 0.4564], ["O", "2i", 0.497, 0.9405, 0.3267]], "relaxed_in": "r²SCAN", "starting_structure": "a measured one from the Crystallography Open Database"}, "values": {"bulk_modulus_GPa": 45.1, "shear_modulus_GPa": 25.1, "young_modulus_GPa": 63.5, "poisson_ratio": 0.27, "elastically_stable": true, "elastic_constants_GPa": {"C11": 93.5, "C12": 27.8, "C13": 40.1, "C22": 72.0, "C23": 29.5, "C33": 73.2, "C44": 28.0, "C55": 34.3, "C66": 26.9, "C14": 0.7, "C15": -2.3, "C16": 3.8, "C24": 12.3, "C25": 1.4, "C26": 1.0, "C34": 16.8, "C35": 1.0, "C36": 8.0, "C45": 5.4, "C46": 6.0, "C56": -5.3}, "density_g_per_cm3": 3.28, "hydrostatic_bulk_modulus_GPa": 41.9, "bulk_modulus_bounds_GPa": [41.9, 48.2], "shear_modulus_bounds_GPa": [22.9, 27.3], "universal_anisotropy_index": 1.1, "bulk_over_shear_modulus": 1.8, "young_moduli_along_x_y_z_GPa": [65.3, 55.7, 44.0], "linear_compressibilities_along_x_y_z_per_TPa": [3.43, 10.2, 10.2], "longitudinal_sound_speed_km_per_s": 4.89, "transverse_sound_speed_km_per_s": 2.77, "mean_sound_speed_km_per_s": 3.08, "debye_temperature_K": 413, "minimum_lattice_thermal_conductivity_W_per_m_K": 1.2}, "ground_state": {"method": "r²SCAN", "program": "dft", "energy_above_hull_meV_per_atom": 23, "magnetic_order": "none"}, "run_times": {"this_property": ["r²SCAN relaxation in a fixed cell for the elastic constants, 13 runs (30 atoms, 72 k-points): from 17 s (3 steps) to 38 s (6 steps) on 16 vCPUs (AMD EPYC), summing to 6.4 min."]}}